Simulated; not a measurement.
{"film": "amorphous Sc₂O₃", "guest": "Ir", "charge": "0", "method": "Plane-wave PAW DFT in our DFT code, at Γ, in fixed periodic cells with one added atom of the guest. Many starts were proposed by a learned potential, and r²SCAN found every structure here, with a cutoff of 330 eV, coarse grids and a held total spin. Energies are single points at those structures, with a free spin and the program's search for lower electronic states, in r²SCAN, r²SCAN+rVV10 and PBEsol at 570 eV, and in HSE06 and DD-PBE0 at 510 eV. (The cutoffs are smooth, and the program's warnings quote their upper ends, 10% higher.) Another method may prefer another site, spin or path than r²SCAN's. DD-PBE0 is PBE0 with 1/ε∞ of exact exchange, here 0.23. A full shell with a wide gap was tested for a magnetic state only in r²SCAN. There is no spin–orbit coupling, and no thermal or zero-point term. A cell's highest filled and lowest empty Kohn–Sham levels are given where they lie at the guest, shifted for its images, which can put them outside the gap.", "cells": "The film is modelled by 6 periodic cells, with no surface, which were chosen from 11 for a low energy and a wide gap. First the learned potential PET-MAD-S 1.6 quenched them from the melt at a median rate of about 300 K/ps, with springs to keep hot anions from pairing. r²SCAN, in an earlier build of our DFT code, then aged each by keeping whichever of over 100 local disturbances lowered it, and r²SCAN+rVV10 relaxed it to zero stress. This record uses 2 of them.", "check_against_measurements": "This film and charge haven't been checked. In the method's main check, which it missed, singly charged ions' barriers in SiO₂ and As₂Se₃ were about a quarter too low. Six looser comparisons were from 56% too low to 31% too high, and four disputed or doubtful measurements were missed by factors of 2 to 9.", "known_errors": "Cells' barriers scatter by a median 21% of their mean. A missed chain leaves a barrier too high, and a missed site too low. Searched twice as hard from another seed, 11 barriers under 2.8 eV moved by a mean of 7% (37% at worst). Higher ones are usually too high: 11 moved by a mean of 12% (39% at worst), mostly downwards. The RPA, at r²SCAN's structures, differed from 113 full shells' barriers by a mean of 4%, and VASP's r²SCAN from 14 barriers by 1%. In cells four times as large, 9 barriers at charge +1 moved by a mean of 1.4%, and 3 other saddles weren't found again. Real films have rarer and deeper traps, and other defects, than a few small cells do.", "film_alone": {"atoms_in_a_cell": {"O": 63, "Sc": 42}, "density_g_per_cm3": 3.88, "r²SCAN_permittivity_at_Γ_as_a_median_of_three_cells": {"static": 20.17, "optical": 4.29}, "gap_at_Γ_eV": {"r²SCAN": 4.35, "r²SCAN+rVV10": 4.34, "PBEsol": 3.83, "HSE06": 5.58, "DD-PBE0": 6.14}}, "definitions": "A cell's barrier is the highest top on the lowest chain of hops found that takes the guest from its lowest site to a site at least 10 Å away, and counts from the lowest site. The search, in r²SCAN, pulled the guest from the low sites in many directions, ran elastic bands between some of them, converged the saddles that mattered, and relaxed to both sides of each. The other methods were run only at the first site and r²SCAN's one or two highest tops, so they can miss their own highest. It's that atom's own barrier, with no field and no other defect. The charge is the whole cell's, and the barrier has no correction for its images. The film's strain energy is that of its atoms as they stand, with the guest taken away, over the untouched film. Its lasting change compares the last site with the first, each emptied and relaxed. Two of the film's atoms count as bonded up to 0.33 Å over their covalent radii's sum, unless both are Si, Ge, B or P and they share two or more N, O or C neighbours. A bond is listed as broken or made only if their distance also changes by over 0.5 Å, and a metal's contacts with metals, Si or Ge aren't listed.", "this_charge's_mean_energy_over_the_stablest_at_mid-gap_eV": {"r²SCAN": 0.8, "HSE06": 1.03}, "mean_barrier_eV": {"r²SCAN": 2.14, "r²SCAN+rVV10": 2.13, "PBEsol": 1.99, "HSE06": 2.25, "DD-PBE0": 2.23}, "methods_spread_percent_of_r²SCAN's": 12, "methods_agree_on_the_cells'_order": true, "rates": {"about": "log₁₀ of the rate a second of such a move, from each method's mean barrier, with an assumed prefactor of 10¹³ a second, no field, and the film and the charge unchanged. An error of 0.2 eV is 1.5 powers of ten at 400 °C.", "100 °C": {"r²SCAN": -15.9, "r²SCAN+rVV10": -15.8, "PBEsol": -13.9, "HSE06": -17.4, "DD-PBE0": -17.1, "r²SCAN's_slowest_and_fastest_cells": [-17.1, -14.6]}, "400 °C": {"r²SCAN": -3.0, "r²SCAN+rVV10": -2.9, "PBEsol": -1.9, "HSE06": -3.8, "DD-PBE0": -3.7, "r²SCAN's_slowest_and_fastest_cells": [-3.7, -2.3]}}, "by_cell": {"cell 1": {"search": "394 pulls and 22 bands met 162 sites and 32 converged saddles, in 12,806 force calls, of which the last 4,569 gained little or nothing.", "barrier_eV": {"r²SCAN": 2.05, "r²SCAN+rVV10": 2.03, "PBEsol": 1.93, "HSE06": 2.21, "DD-PBE0": 2.19}, "r²SCAN": {"lowest_site": {"film's_bonds_changed": {"broken": {"Sc–O": 9}, "made": {"Sc–O": 7}}, "neighbours_Å": "O 2.02, O 2.09, O 2.23, Sc 2.58", "guest's_Bader_charge_e": -0.02, "cell's_moment_μB": 1.0, "guest's_Hirshfeld_moment_μB": 0.64, "highest_filled_level": {"over_the_film's_valence_edge_eV": 1.83, "share_on_the_guest": 0.66}, "lowest_empty_level": {"over_the_film's_valence_edge_eV": 3.12, "share_on_the_guest": 0.49}, "film's_strain_energy_eV": 1.65, "atoms_within_3.6_Å_of_the_guest_xyz": "O -1.36 0.12 1.50; O 1.11 -1.00 -1.46; O 1.82 1.26 -0.27; Sc -1.70 1.44 -1.29; O 0.97 -1.68 1.95; Sc 1.52 -2.35 0.09; Sc 0.06 0.47 2.89; Sc -0.65 -1.26 -2.59; Sc -2.66 -1.16 0.57; O -0.90 2.78 0.50; Sc 0.80 2.99 -0.66; O -2.13 -1.98 -1.32; Sc 2.96 -0.01 -1.49; O -0.12 2.33 -2.39; O -0.18 -3.39 0.17; O -3.37 0.54 -0.56; O 1.49 1.80 2.67"}, "highest_top": {"distance_from_the_lowest_site_Å": 5.5, "film's_bonds_changed_since_then": {"broken": {"Sc–O": 9}, "made": {"Sc–O": 9}}, "neighbours_Å": "O 1.98, O 2.09, O 2.39, Sc 2.53, Sc 2.62, Sc 2.69, Sc 2.76", "guest's_Bader_charge_e": 0.01, "cell's_moment_μB": 1.0, "guest's_Hirshfeld_moment_μB": 0.74, "highest_filled_level": {"over_the_film's_valence_edge_eV": 1.73, "share_on_the_guest": 0.56}, "lowest_empty_level": {"over_the_film's_valence_edge_eV": 3.37, "share_on_the_guest": 0.6}, "film's_strain_energy_eV": 1.46, "atoms_within_3.6_Å_of_the_guest_xyz": "O 1.62 1.13 -0.08; O -1.48 -0.95 -1.12; O -1.45 -1.08 1.56; Sc 0.03 2.48 -0.54; Sc 2.49 -0.82 -0.05; O 1.18 -2.16 1.08; Sc -0.50 -2.64 -0.12; O -1.71 1.97 0.85; Sc -2.73 0.09 0.43; Sc 0.30 -1.22 2.74; O 1.94 -1.29 -1.94; O -0.29 1.90 -2.42; Sc 2.27 1.79 1.74; Sc -1.73 0.64 -2.92; O 0.21 0.80 3.47"}, "hops": [{"top_eV": 1.89, "neighbours_at_the_top_Å": "O 1.93, O 1.99, O 2.41, Sc 2.55, Sc 2.70", "next_site_eV": 0.67, "neighbours_there_Å": "O 1.95, O 2.03, O 2.19, Sc 2.59, Sc 2.62", "guest_moves_Å": 2.0, "film's_largest_move_Å": 0.7}, {"top_eV": 1.79, "neighbours_at_the_top_Å": "O 1.94, O 2.18, O 2.24, Sc 2.47, O 2.66, Sc 2.95", "next_site_eV": 0.58, "neighbours_there_Å": "O 1.93, O 1.96, Sc 2.58, O 2.66, Sc 2.73", "guest_moves_Å": 2.1, "film's_largest_move_Å": 0.3, "lesser_sites_passed": 1}, {"top_eV": 1.81, "neighbours_at_the_top_Å": "O 1.93, O 2.02, O 2.58, Sc 2.59, Sc 2.65, Sc 2.76", "next_site_eV": 1.18, "neighbours_there_Å": "O 1.93, O 2.09, Sc 2.55, Sc 2.60, O 2.61, O 2.64", "guest_moves_Å": 1.0, "film's_largest_move_Å": 1.7, "lesser_sites_passed": 2}, {"top_eV": 2.05, "neighbours_at_the_top_Å": "O 1.98, O 2.09, O 2.39, Sc 2.53, Sc 2.62, Sc 2.69, Sc 2.76", "next_site_eV": 0.19, "neighbours_there_Å": "O 1.92, O 1.96, Sc 2.54, Sc 3.04", "guest_moves_Å": 4.2, "film's_largest_move_Å": 1.0, "lesser_sites_passed": 3}, {"top_eV": 1.29, "top_is": "the highest point of a pull or a band, as no saddle converged", "neighbours_at_the_top_Å": "O 2.06, O 2.22, O 2.29, Sc 2.50, Sc 2.69, Sc 2.71", "next_site_eV": 0.5, "neighbours_there_Å": "O 2.09, O 2.11, O 2.21, Sc 2.55", "guest_moves_Å": 2.9, "film's_largest_move_Å": 2.6, "lesser_sites_passed": 2}, {"top_eV": 1.94, "neighbours_at_the_top_Å": "O 2.03, O 2.16, O 2.23, Sc 2.49, Sc 2.57, Sc 2.62", "next_site_eV": 1.78, "neighbours_there_Å": "O 2.03, O 2.13, Sc 2.43, O 2.46, O 2.58, Sc 2.63, Sc 2.64", "guest_moves_Å": 1.2, "film's_largest_move_Å": 0.6, "lesser_sites_passed": 1}], "film's_bonds_changed_at_the_end": {"broken": {"Sc–O": 16}, "made": {"Sc–O": 16}}, "lasting_change_in_the_film_eV": 0.33}}, "cell 2": {"search": "317 pulls and 13 bands met 109 sites and 26 converged saddles, in 8,615 force calls, of which the last 3,773 gained little or nothing.", "barrier_eV": {"r²SCAN": 2.23, "r²SCAN+rVV10": 2.23, "PBEsol": 2.05, "HSE06": 2.29, "DD-PBE0": 2.28}, "r²SCAN": {"lowest_site": {"film's_bonds_changed": "none", "neighbours_Å": "O 1.93, O 1.98, Sc 2.56, Sc 3.00", "guest's_Bader_charge_e": -0.09, "cell's_moment_μB": 1.0, "guest's_Hirshfeld_moment_μB": 0.73, "highest_filled_level": {"over_the_film's_valence_edge_eV": 1.45, "share_on_the_guest": 0.54}, "lowest_empty_level": {"over_the_film's_valence_edge_eV": 2.7, "share_on_the_guest": 0.63}, "film's_strain_energy_eV": 1.5, "atoms_within_3.6_Å_of_the_guest_xyz": "O 0.18 -0.02 -1.92; O -0.52 0.04 1.90; Sc -1.95 -1.30 1.02; O 2.40 -0.06 1.23; Sc -0.66 -1.98 -1.80; Sc 1.13 1.35 2.13; Sc -1.82 1.02 -1.83; O 0.01 2.70 1.08; Sc 2.24 -1.90 0.59; O 0.93 -2.84 -0.85; O -3.09 -0.37 -0.48; Sc 1.33 1.61 -2.49; O 2.99 0.70 -1.64; O -2.60 2.33 -0.48; O -1.69 -3.14 -0.05"}, "highest_top": {"distance_from_the_lowest_site_Å": 5.0, "film's_bonds_changed_since_then": {"broken": {"Sc–O": 1}, "made": {"Sc–O": 1}}, "neighbours_Å": "O 2.07, O 2.19, O 2.39, Sc 2.44, O 2.47, Sc 2.60, Sc 2.74", "guest's_Bader_charge_e": 0.04, "cell's_moment_μB": 1.0, "guest's_Hirshfeld_moment_μB": 0.67, "highest_filled_level": {"over_the_film's_valence_edge_eV": 2.99, "share_on_the_guest": 0.53}, "lowest_empty_level": {"over_the_film's_valence_edge_eV": 4.22, "share_on_the_guest": 0.35}, "film's_strain_energy_eV": 2.05, "atoms_within_3.6_Å_of_the_guest_xyz": "O 0.82 -1.70 -0.85; O 2.00 0.24 0.86; O -2.33 -0.15 -0.49; Sc -1.88 -0.30 1.53; O -1.14 1.59 1.50; Sc -1.20 -2.04 -1.09; O 1.26 2.04 -1.32; Sc 0.19 2.71 0.36; Sc 2.45 -1.64 0.18; O -0.85 -1.68 2.69; Sc -0.15 1.72 -2.84; Sc 3.03 1.23 -0.73; O -1.41 2.89 -1.09; Sc -2.85 1.56 -1.48; O 1.31 2.57 2.12; O -1.82 0.57 -3.04"}, "hops": [{"top_eV": 1.84, "neighbours_at_the_top_Å": "O 1.94, O 2.13, O 2.44, Sc 2.46, Sc 2.83", "next_site_eV": 1.32, "neighbours_there_Å": "O 1.99, O 2.07, O 2.29, Sc 2.61, Sc 2.62", "guest_moves_Å": 2.4, "film's_largest_move_Å": 0.8, "lesser_sites_passed": 2}, {"top_eV": 1.95, "neighbours_at_the_top_Å": "O 2.03, O 2.08, O 2.30, O 2.56, Sc 2.57, Sc 2.63, Sc 2.92", "next_site_eV": 1.51, "neighbours_there_Å": "O 2.04, O 2.08, O 2.21, Sc 2.50, Sc 2.66", "guest_moves_Å": 1.8, "film's_largest_move_Å": 0.8}, {"top_eV": 2.05, "neighbours_at_the_top_Å": "O 2.17, O 2.19, O 2.26, O 2.32, Sc 2.57, Sc 2.63", "next_site_eV": 0.83, "neighbours_there_Å": "O 2.01, O 2.03, O 2.23, Sc 2.62", "guest_moves_Å": 1.5, "film's_largest_move_Å": 0.5}, {"top_eV": 2.23, "neighbours_at_the_top_Å": "O 2.07, O 2.19, O 2.39, Sc 2.44, O 2.47, Sc 2.60, Sc 2.74", "next_site_eV": 1.76, "neighbours_there_Å": "O 2.01, O 2.14, O 2.17, Sc 2.46, Sc 2.67", "guest_moves_Å": 1.1, "film's_largest_move_Å": 1.4, "lesser_sites_passed": 2}, {"top_eV": 2.22, "neighbours_at_the_top_Å": "O 1.93, O 2.06, O 2.32, Sc 2.48", "next_site_eV": 0.79, "neighbours_there_Å": "O 2.00, O 2.02, O 2.14, Sc 2.58, Sc 2.66, Sc 3.02", "guest_moves_Å": 1.8, "film's_largest_move_Å": 1.0, "lesser_sites_passed": 3}, {"top_eV": 1.69, "neighbours_at_the_top_Å": "O 2.12, O 2.12, O 2.32, Sc 2.58, Sc 2.60, Sc 2.65", "next_site_eV": 0.43, "neighbours_there_Å": "O 1.94, O 2.11, O 2.24, Sc 2.45", "guest_moves_Å": 3.4, "film's_largest_move_Å": 1.2, "lesser_sites_passed": 1}], "film's_bonds_changed_at_the_end": {"broken": {"Sc–O": 1}, "made": {"Sc–O": 1}}, "lasting_change_in_the_film_eV": 0.0}}}, "run_times": ["further relaxations at one charge, in r²SCAN at the searches' cutoff, in our DFT code, 2 runs (106 atoms): 105 to 128 s each on one H100.", "a stretch of the search for hops, in r²SCAN at the searches' cutoff, in our DFT code, 2 runs (106 atoms): 2,018 to 3,004 s each on one H100.", "bands that could complete a lower chain, in r²SCAN at the searches' cutoff, in our DFT code (106 atoms): 126 s on one H100.", "single points in r²SCAN, with the search for lower states, in our DFT code, 7 runs (105 to 106 atoms): 125 to 670 s each on 8 vCPUs (AMD EPYC 9755).", "single points in r²SCAN, then r²SCAN+rVV10, then PBEsol, with the search for lower states, in our DFT code, 6 runs (106 atoms): 172 to 261 s each on 8 vCPUs (AMD EPYC 9755).", "single points in HSE06, then DD-PBE0, with the search for lower states, in our DFT code, 6 runs (106 atoms): 27 to 40 s each on one H100.", "relaxations of the film with the guest taken out, in r²SCAN at the searches' cutoff, in our DFT code, 2 runs (105 atoms): 182 to 221 s each on 4 vCPUs (AMD EPYC 9755)."]}